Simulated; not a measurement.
{"formula": "Ta5Si3", "space_group": "I4/mcm", "property": "thermal expansion", "method": {"name": "the quasi-harmonic approximation to first order (Grüneisen's relation), by finite displacements in r²SCAN", "program": "The DFT code for the forces and stresses, with our own scripts for the phonons and their sums", "known_error": "In our test of r²SCAN on 24 metals, mostly elements, the mean coefficient near 300 K was typically 10% from the measured one, and nine in ten were within 27%, while along an axis r²SCAN and PBEsol differed by up to 7 × 10⁻⁶/K in seven metals, and by 17 in a layered one."}, "notes": ["The phonons are frozen waves at one special wavevector, in a supercell of 32 atoms, with the crystal pulled and pushed by up to 0.8%.", "The modes and the stiffness are kept as at 0 K, so above 300 K a real crystal's coefficient usually rises further than these do.", "The full quasi-harmonic approximation, which lets the crystal soften as it swells and here, as a simplification, takes each frequency as a straight line in the strain, is no surer than the first order.", "In our test, a finer set of wavevectors typically moved the Grüneisen parameter of a group of modes by under 0.1, but by up to 0.4, and its mean frequency by up to 6%.", "The listed modes are at the volume of 0 K, and their Grüneisen parameters are for pressure from all sides. A single mode's is less sure than a group's, above all at a low frequency.", "In a metal the axes are much less sure than their mean.", "Left out are defects, melting and other changes of phase, and any anharmonicity beyond the modes' shift with strain.", "A mean coefficient is over the directions, and at one temperature unless a range is named. The bulk moduli are Reuss's bound. Those at 0 and 300 K are the static lattice's at those temperatures' volumes, so they have only the softening that comes from swelling. The modes are grouped by frequency, and their Grüneisen parameters are weighted by heat capacity. Those, the thermal pressures and any compliances are at the volume of 0 K with zero-point motion, and the mean coefficient is the thermal pressure over three times the modulus there.", "Wavevectors q are in the reciprocal axes of the conventional cell.", "The values leave out spin–orbit coupling."], "caution": "The crystal's structure or ground state is in some doubt; see the notes after the results.", "structure": {"cell": {"a": 6.528, "c": 11.855}, "sites": [["Ta", "4c", 0, 0, 0], ["Ta", "16l", 0.1651, 0.6651, 0.1499], ["Si", "4a", 0, 0, 0.25], ["Si", "8h", 0.3704, 0.8704, 0]], "relaxed_in": "r²SCAN", "starting_structure": "a measured one from the Crystallography Open Database"}, "values": {"mean_linear_expansion_at_300_K_1e-6_per_K": 5.8, "expansion_by_axis_at_300_K_1e-6_per_K": {"a": 5.3, "b": 5.3, "c": 6.7}, "thermal_pressure_by_axis_at_300_K_MPa_per_K": {"a": 3.9, "b": 3.9, "c": 4.1}, "compliances_at_0_K_per_TPa": {"S11 + S12": 2.26, "S13": -0.84, "S33": 3.23}, "mean_linear_expansion_by_temperature_1e-6_per_K": {"100 K": 3.4, "200 K": 5.1, "300 K": 5.8, "400 K": 6.1, "500 K": 6.2, "700 K": 6.4, "1000 K": 6.5, "1300 K": 6.5}, "mean_linear_expansion_from_300_to_1000_K_1e-6_per_K": 6.3, "fully_quasi_harmonic_expansion_at_300_K_1e-6_per_K": 5.9, "mean_gruneisen_parameter_at_300_K": 1.68, "mean_frequency_by_third_of_the_modes_cm-1": {"lowest": 117, "middle": 176, "highest": 399}, "gruneisen_parameter_by_third_of_the_modes": {"lowest": 1.7, "middle": 1.8, "highest": 1.5}, "part_of_mean_expansion_by_third_of_the_modes_1e-6_per_K": {"lowest": 2.1, "middle": 2.2, "highest": 1.4}, "thermal_pressure_at_300_K_MPa_per_K": 3.9, "zero_point_swelling_percent_of_volume": 0.3, "volume_at_300_K_Å3_per_atom": 15.89, "density_at_300_K_g_per_cm3": 12.92, "static_bulk_modulus_GPa": 229, "bulk_modulus_at_0_K_GPa": 227, "bulk_modulus_at_300_K_GPa": 224, "heat_capacity_at_constant_pressure_at_300_K_J_per_K_mol_atoms": 22.5, "specific_heat_at_300_K_J_per_g_K": 0.182, "electrons_part_of_heat_capacity_J_per_K_mol_atoms": 0.2, "calculated_wavevectors": [{"at": "q = (1/2, 1/2, 0)", "modes_as_cm-1_and_gruneisen_parameter": [[93, 2.0], [94, 1.4], [101, 1.5], [102, 1.4], [108, 2.0], [112, 1.7], [113, 1.7], [119, 1.5], [122, 1.5], [124, 2.0], [124, 2.2], [128, 1.8], [129, 1.7], [131, 1.6], [132, 1.9], [138, 1.8], [138, 1.9], [139, 1.9], [140, 1.8], [143, 2.2], [149, 1.6], [150, 1.5], [151, 1.8], [152, 1.5], [154, 1.9], [167, 1.9], [170, 2.08], [181, 2.04], [191, 1.53], [192, 1.51], [296, 1.79], [299, 1.83], [358, 1.35], [358, 1.34], [359, 1.75], [359, 1.75], [361, 1.73], [363, 1.71], [372, 1.41], [374, 1.4], [392, 1.4], [395, 1.4], [425, 1.41], [428, 1.38], [432, 1.37], [433, 1.37], [485, 1.47], [487, 1.47]]}]}, "measured": ["Measured: density 13.06 g/cm³ (X-ray).", "Measured: density 13.06 g/cm³ (given as specific gravity).", "Measured: heat capacity 181.34 J/(mol K) (298.15 K).", "Measured: linear thermal expansion coefficient 8 10⁻⁶/K (T2, along c, 293 to 1273 K).", "Measured: linear thermal expansion coefficient 5.5 10⁻⁶/K (T2, along a, 293 to 1273 K).", "Measured: volume 15.44 Å³/atom (diffraction).", "Measured: volume 15.76 Å³/atom (diffraction)."], "ground_state": {"method": "r²SCAN", "program": "dft", "energy_above_hull_meV_per_atom": 0, "magnetic_order": "none"}, "notes_on_the_results": {"notes": ["The wavevectors were chosen by the learned potentials PET-OMAD and PET-MAD, which give 6.6 and 6.9 × 10⁻⁶/K for the mean coefficient, on structures that the potentials relaxed and DFT didn't. In our tests such a set typically missed a denser one's mean coefficient by 1%, and one time in ten by 4%, and an axis by three times as much.", "No mode at these wavevectors has a negative Grüneisen parameter.", "In DFT the crystal has no imaginary mode at the wavevectors that were calculated for these numbers, near the volume that zero-point motion gives it. The electrons are smeared by 0.25 eV, which can hide an instability that comes from states near the Fermi level. The crystal is stable throughout the zone in the learned potentials PET-OMAD, PET-MAD and PET-OMat, on structures that the potentials relaxed and DFT didn't.", "A separate calculation of its harmonic spectrum, by frozen waves, found no imaginary mode at its own wavevectors.", "The remaining notes are on the crystal's structure and ground state.", "Learned potentials relaxed some other structures of this formula and put them higher, and DFT didn't calculate them, so one may still be lower."]}, "run_times": {"this_property": ["The learned potential PET-OMAD, relaxation, and quasi-harmonic phonons in supercells (16-atom unit cell): 1.8 min on 4 vCPUs (Intel Xeon).", "The learned potential PET-MAD, relaxation, and quasi-harmonic phonons in supercells (16-atom unit cell): 3.0 min on 4 vCPUs (AMD EPYC).", "The learned potential PET-OMat, relaxation, and quasi-harmonic phonons in supercells (16-atom unit cell): 1.9 min on 4 vCPUs (Intel Xeon).", "r²SCAN single point, 16 runs (16 atoms, 144 k-points): 18 to 24 s each on 4 vCPUs (AMD EPYC), summing to 5.5 min.", "r²SCAN single point, 36 runs (32 atoms, 60 k-points): 32 to 93 s each on 16 vCPUs, summing to 26 min.", "Together these used 7.6 vCPU-hours."]}}